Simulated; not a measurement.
{"formula": "Y3Pd2PtSn3", "space_group": "P-62m", "property": "optical response and colour of a metal", "method": {"name": "r²SCAN", "program": "dft", "known_error": "In our tests on 21 metals, its reflectance near 633 nm missed the measured one by 4 percentage points in the median, but by 19 to 28 in copper, TiN and AuAl₂, and in an earlier test by 38 in VN."}, "notes": ["The spectrum is that of independent particles, without local fields or spin–orbit coupling. The free electrons' damping isn't calculated, but taken as 0.1 eV. The transitions between bands are smeared by 0.1 eV, and their lifetimes, which would smooth peaks and dips, are left out.", "A reflectance is a flat surface's at normal incidence, and the colour is that of its mirror reflection in daylight. They and ε are means over polarisations. The film is free-standing and has that mean ε, and the sunlight is AM1.5G. The sphere is far smaller than the wavelength, and a value for a range is a mean over photon energy. The dip is the lowest clear local minimum from 390 to 750 nm, and its place is only rough.", "The lowest plasmon is taken as the first energy at which ε₁ rises through zero with an ε₂ under 2, or under 5 if that zero is sharp. The strongest peak of energy loss can lie far higher. Over 8 eV ε₁ often grazes zero, so the plasmon can be many eV wide, and another zero could have counted. Its energy hasn't been tested against measurement."], "values": {"unscreened_plasma_energy_of_free_electrons_eV": 2.77, "least_unscreened_plasma_energy_over_polarisations_eV": 2.22, "polarisation_of_plasmon_and_onset": "along c", "lowest_plasmon_eV": 14.12, "interband_onset_eV": null, "reflectance_percent": {"450 nm": 45, "550 nm": 45, "633 nm": 52, "650 nm": 55}, "permittivity_at_633_nm": {"ε1": 0.17, "ε2": 18}, "dip_in_reflectance": {"wavelength_nm": 470, "reflectance_percent": 43}, "interband_ε2": {"0.5 eV": 10, "0.75 eV": 5.4, "1 eV": 13, "1.25 eV": 26, "1.5 eV": 39, "2 eV": 17, "3 eV": 19, "5 eV": 8.3}, "colour_CIELAB": {"L*": 74, "a*": 5, "b*": 1, "C*": 5}, "sunlight_absorbed_by_an_opaque_piece_percent": 48, "daylight_through_a_10_nm_film_percent": 28, "width_of_hyperbolic_range_eV": 0.0, "absorption_of_a_small_sphere_in_water_um2_per_um3": {"400 to 700 nm": 13, "700 to 1350 nm": 2.8}, "mean_interband_ε2_from_800_to_2500_nm": 18}, "structure": {"cell": {"a": 7.504, "c": 4.008}, "sites": [["Y", "3f", 0.4033, 0, 0], ["Pd", "2d", "1/3", "2/3", 0.5], ["Pt", "1a", 0, 0, 0], ["Sn", "3g", 0.7411, 0, 0.5]], "relaxed_in": "r²SCAN", "starting_structure": "a calculated one from the Open Quantum Materials Database"}, "ground_state": {"method": "r²SCAN", "program": "dft", "energy_above_hull_meV_per_atom": 13, "magnetic_order": "none"}, "notes_on_the_results": {"notes": ["The free electrons' plasma energy is 2.77 eV (2.2 across c and 3.6 along c). The plasmon is given for light polarised along c, where the crystal conducts best. That polarisation's ε₁ first rises through zero at 0.64 eV, but with an ε₂ of 6.8 that is too damped to count as a plasmon. The lowest zero that is sharp, or has little loss, is the plasmon at 14.12 eV.", "Up to 8 eV, the mean ε₂ of the transitions between bands has local peaks of 39 at 1.5 eV and 19 at 3.0 eV. For light polarised along c, the ε₂ of the transitions between bands is already over 1 at 0.3 eV, the lowest energy that is looked at, so no onset is given. A clear window, in which it stays under 1 just above the plasmon, is looked for only where the plasmon lies under 5 eV.", "At 633 nm, by axis, ε is 1.8 + 20i across c and −3.0 + 13i along c.", "The absorption of a small sphere of it in water has no strong, clear peak between 0.5 and 5 eV, but rises to 62 μm² per μm³ by 5 eV. The sphere's plasmon needs ε₁ near −3.5 and a small ε₂.", "From 1.48 eV to 2.07 eV, ε₁ is negative for one polarisation and positive for another, and that is the widest of several such stretches. But to count as hyperbolic it has to be larger in size than ε₂ in both, and no such range is 0.05 eV wide. Within that stretch it comes nearest at 1.61 eV, where ε is 12 + 37i across c and −9.4 + 32i along c."]}, "run_times": {"this_property": ["r²SCAN single point with independent-particle optics (9 atoms, 396 k-points, 152 bands, k·p interpolation between the k-points): 1.8 min on 4 vCPUs (AMD EPYC)."]}}